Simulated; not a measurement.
{"formula": "KScGeSe3", "space_group": "P2_1/m", "property": "relaxed structure and formation energy", "method": {"name": "r²SCAN+rVV10", "program": "dft"}, "notes": ["A learned potential took the relaxation's first steps, and DFT finished it. No distortion of lower symmetry was looked for, except any that an order of spins or orbitals brings, so the crystal may be unstable against one.", "The hull is built from a list of measured and predicted phases of these elements, in the same method. Most of those were relaxed by a learned potential and then loosely by DFT, which in a few left the potential's cell as it was.", "In our tests the cohesive energies of 22 transition metals missed by 0.4 eV per atom on average, and a compound carries its elements' errors in proportion.", "A label such as Se1 counts that element's sites, in the structure's order.", "The formation energy is relative to bcc K, hcp Sc (ferromagnetic in r²SCAN+rVV10, unlike the real metal; the moments lower that metal by about 40 meV per Sc atom), diamond Ge and trigonal Se.", "Our list of phases has no other structure of this formula, so none was compared.", "The gap in r²SCAN+rVV10 is typically 20 to 30% too narrow, by our tests."], "values": {"formation_energy_eV_per_atom": -1.34, "energy_above_hull_meV_per_atom": 3, "cohesive_energy_eV_per_atom": 4.22, "band_gap_eV": 1.22, "gap_is_direct": false, "least_direct_gap_eV": 1.27, "density_g_per_cm3": 4.06, "volume_Å3_per_atom": 26.85, "magnetic_order": "none", "dimensions_of_bonding": 3, "is_polar": false, "nearest_neighbours_Å": {"Ge–Se": 2.44, "Sc–Se": 2.66, "K–Se": 3.26}, "neighbours": {"K": "7 Se at 3.26 to 3.60 Å and 1 Ge at 3.36 Å", "Sc": "6 Se (1 at 2.66, 2 at 2.69 and 3 at 2.75 Å) [ScSe₆ octahedron]", "Ge": "3 Se (1 at 2.44 and 2 at 2.60 Å) and 2 Ge at 2.85 Å [GeSe₃, with angles of 97 and 99°]", "Se1": "1 Ge at 2.44 Å, 2 Sc at 2.75 Å and 2 K at 3.38 Å", "Se2": "3 Sc (1 at 2.66 and 2 at 2.69 Å) and 2 K at 3.26 Å", "Se3": "2 Ge at 2.60 Å, 1 Sc at 2.75 Å and 3 K (1 at 3.44 and 2 at 3.60 Å)"}, "shortest_distances_of_other_pairs_Å": {"Sc–Ge": 3.59, "Sc–Sc": 3.78, "K–K": 3.88, "K–Sc": 3.99}, "lowest_mixture_of_other_formulas": [{"formula": "KScSe2", "space_group": "R-3m", "share_of_atoms": 0.476, "formation_energy_eV_per_atom": -1.891, "structure_is_by_analogy": true}, {"formula": "KGe2Se4", "space_group": "Cm", "share_of_atoms": 0.333, "formation_energy_eV_per_atom": -0.621, "structure_is_by_analogy": true}, {"formula": "Sc2Se3", "space_group": "Fddd", "share_of_atoms": 0.119, "formation_energy_eV_per_atom": -1.976, "structure_is_from": "the Materials Project"}, {"formula": "Ge", "share_of_atoms": 0.071}], "energy_above_that_mixture_meV_per_atom": 3}, "structure": {"cell": {"a": 8.377, "b": 3.883, "c": 10.527, "beta": 109.78}, "sites": [["K", "2e", 0.2244, 0.25, 0.2716], ["Sc", "2e", 0.6302, 0.25, 0.1545], ["Ge", "2e", 0.1294, 0.25, 0.5571], ["Se", "2e", 0.123, 0.25, 0.7868], ["Se", "2e", 0.6047, 0.25, 0.8955], ["Se", "2e", 0.6579, 0.25, 0.4228]], "relaxed_in": "r²SCAN+rVV10", "before_relaxation": {"source": "a calculated one from the Open Quantum Materials Database", "space_group": "P2_1/m", "cell": {"a": 8.54, "b": 3.926, "c": 10.748, "beta": 110.13}, "sites": [["K", "2e", 0.2269, 0.25, 0.2701], ["Sc", "2e", 0.6311, 0.25, 0.1528], ["Ge", "2e", 0.1297, 0.25, 0.5609], ["Se", "2e", 0.1247, 0.25, 0.7893], ["Se", "2e", 0.6007, 0.25, 0.8962], ["Se", "2e", 0.6594, 0.25, 0.4177]]}}, "notes_on_the_results": {"notes": ["Through its 6 Se, Sc shares edges with 4 Sc and 2 Ge. Through its 3 Se, Ge shares edges with 2 Sc, and corners with 2 Ge (Ge–Se–Ge 97°). That count leaves out K.", "No moments survive from a start with parallel spins.", "The band gap is indirect, from a point near k = (0.49, 0.09, −0.49) to Γ. The least direct gap lies at Γ. Here k is in the reciprocal axes of the conventional cell."], "on_the_method": {"known_error": "On compounds with a large volume per atom in our tests, it missed measured formation enthalpies by 0.06 eV per atom and volumes by 1.7% on average. Its competing phases and elements may have used any of our builds. Put on one zero, their energies agreed within 0.13 meV per atom in nine of ten, but about one magnetic run in fifty ended in another state."}}, "run_times": {"relaxation_and_ground_state": ["The learned potential PET-MAD, first guess at the structure, which DFT may not use (12 atoms): 14 s on 4 vCPUs (Intel Xeon).", "r²SCAN+rVV10 single point (12 atoms, 30 k-points, spin-polarised): 29 s on 4 vCPUs (Intel Xeon).", "r²SCAN+rVV10 single point (12 atoms, 120 k-points): 5 s on 16 vCPUs (AMD EPYC).", "r²SCAN+rVV10 relaxation (12 atoms, 30 k-points, 7 steps): 7 s on 16 vCPUs (AMD EPYC).", "r²SCAN+rVV10 single point with band energies (12 atoms, 30 k-points, bands at 69 k-points): 7 s on 16 vCPUs (AMD EPYC).", "r²SCAN+rVV10 single point with band energies, 3 runs (12 atoms, 30 k-points): from 18 s (bands at 15 k-points) to 25 s (bands at 26 k-points) on 4 vCPUs (Intel Xeon), summing to 64 s.", "Together these used 12 vCPU-minutes."]}}